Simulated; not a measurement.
{"formula": "Ca5AuZn2", "space_group": "I4/mcm", "property": "relaxed structure and formation energy", "method": {"name": "r²SCAN", "program": "dft", "known_error": "On alloys and other crystals with few anions or none in our tests, it missed measured formation enthalpies by 0.05 eV per atom and volumes by 1.5% on average. Its competing phases and elements may have used any of our builds. Put on one zero, their energies agreed within 0.13 meV per atom in nine of ten, but about one magnetic run in fifty ended in another state."}, "notes": ["A learned potential took the relaxation's first steps, and DFT finished it. No distortion of lower symmetry was looked for, except any that an order of spins or orbitals brings, so the crystal may be unstable against one.", "The values with spin–orbit coupling rest on a further run, with no atom moved. All the others leave it out.", "The hull is built from a list of measured and predicted phases of these elements, in the same method. Most of those were relaxed by a learned potential and then loosely by DFT, which in a few left the potential's cell as it was.", "In our tests the cohesive energies of 22 transition metals missed by 0.4 eV per atom on average, and a compound carries its elements' errors in proportion.", "The states at the Fermi level are averaged over about 0.1 eV.", "A label such as Ca1 counts that element's sites, in the structure's order.", "The formation energy is relative to fcc Ca, fcc Au and hcp Zn.", "Our list of phases has no other structure of this formula, so none was compared."], "structure": {"cell": {"a": 7.557, "c": 15.951}, "sites": [["Ca", "4c", 0, 0, 0], ["Ca", "16l", 0.1761, 0.6761, 0.1499], ["Au", "4a", 0, 0, 0.25], ["Zn", "8h", 0.3863, 0.8863, 0]], "relaxed_in": "r²SCAN", "before_relaxation": {"source": "a calculated one from the Alexandria database", "space_group": "I4/mcm", "cell": {"a": 7.631, "c": 15.838}, "sites": [["Ca", "4c", 0, 0, 0], ["Ca", "16l", 0.1743, 0.6743, 0.1499], ["Au", "4a", 0, 0, 0.25], ["Zn", "8h", 0.3836, 0.8836, 0]]}}, "values": {"formation_energy_eV_per_atom": -0.363, "energy_above_hull_meV_per_atom": 14, "cohesive_energy_eV_per_atom": 2.46, "band_gap_eV": 0.0, "states_at_fermi_level_per_eV_per_atom": 0.81, "unenhanced_sommerfeld_coefficient_mJ_per_K2_per_mol_of_atoms": 1.9, "density_g_per_cm3": 3.85, "volume_Å3_per_atom": 28.47, "magnetic_order": "none", "formation_energy_with_spin_orbit_eV_per_atom": -0.367, "band_gap_with_spin_orbit_eV": 0.0, "states_at_fermi_level_with_spin_orbit_per_eV_per_atom": 0.8, "dimensions_of_bonding": 3, "is_polar": false, "nearest_neighbours_Å": {"Zn–Zn": 2.43, "Ca–Zn": 3.04, "Ca–Au": 3.21}, "neighbours": {"Ca1": "4 Zn at 3.04 Å, 8 Ca at 3.67 Å and 2 Au at 3.99 Å", "Ca2": "2 Au at 3.21 Å, 3 Zn at 3.28 Å and 10 Ca at 3.56 to 4.16 Å", "Au": "10 Ca (8 at 3.21 and 2 at 3.99 Å)", "Zn": "1 Zn at 2.43 Å and 8 Ca (2 at 3.04 and 6 at 3.28 Å)"}, "lowest_mixture_of_other_formulas": [{"formula": "Ca5Au2", "space_group": "C2/c", "share_of_atoms": 0.438, "formation_energy_eV_per_atom": -0.573, "structure_is_from": "the Materials Project"}, {"formula": "CaZn", "space_group": "Pnma", "share_of_atoms": 0.312, "formation_energy_eV_per_atom": -0.252, "structure_is_by_analogy": true}, {"formula": "Ca5Zn3", "space_group": "I4/mcm", "share_of_atoms": 0.25, "formation_energy_eV_per_atom": -0.191, "structure_is_from": "the Materials Project"}], "energy_above_that_mixture_meV_per_atom": 14}, "notes_on_the_results": {"notes": ["The relaxed crystal is itself among the listed phases, one from Alexandria.", "No lower state came from starting with parallel or opposed spins."]}, "run_times": {"relaxation_and_ground_state": ["The learned potential PET-MAD, first guess at the structure, which DFT may not use (16 atoms): 12 s on 4 vCPUs (AMD EPYC).", "r²SCAN single point, 8 runs (16 atoms): from 11 s (75 k-points, light settings) to 41 s (75 k-points, spin-polarised, light settings) on 4 vCPUs (AMD EPYC), summing to 3.8 min.", "r²SCAN single point, 5 runs (spin-polarised, light settings): from 9 s (16 atoms, 75 k-points) to 55 s (32 atoms, 64 k-points) on 16 vCPUs (AMD EPYC), summing to 2.2 min.", "r²SCAN relaxation (16 atoms, 5×5×5 k-mesh, 6 steps): 16 s on 16 vCPUs (AMD EPYC).", "r²SCAN single point with band energies (16 atoms, 147 k-points, bands at 61 k-points): 17 s on 16 vCPUs (AMD EPYC).", "r²SCAN single point with density of states (16 atoms, 75 k-points, 600-point k-mesh for the density of states): 17 s on 16 vCPUs (AMD EPYC).", "r²SCAN+SOC single point with density of states (16 atoms, 75 k-points, 600-point k-mesh for the density of states): 49 s on 16 vCPUs (AMD EPYC).", "Together these used 78 vCPU-minutes."]}}